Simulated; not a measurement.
{"formula": "ThGa2", "space_group": "I4_1/amd", "property": "Seebeck coefficient against doping and temperature", "of": {"carriers": "electrons"}, "method": {"name": "Boltzmann equation at a constant relaxation time, on r²SCAN's bands with spin–orbit coupling", "program": "The DFT code and BoltzTraP2 26.3.1", "known_error": "In our tests on six undoped semimetals at 300 K, it had the wrong sign in four, and missed the measured coefficients by 9 to 177 μV/K. In later tests with the DFT code on ScAs and WSi₂, whose bands overlap by over 1 eV, it had the right signs, and missed their small coefficients by up to 7 μV/K. Our only test on a doped crystal whose bands overlap by over 0.1 eV in r²SCAN was Cu₃SbSe₄, which is really a semiconductor, and there it missed measured coefficients by up to 340 μV/K."}, "notes": ["BoltzTraP2 interpolated the bands from 668 k-points that symmetry leaves distinct, and misses further points near the edges by about 4 meV.", "Each mass is that of one parabolic band with as many electrons and the same conductivity or Seebeck coefficient. Those are of the electrons alone, and count the undoped crystal's own among them.", "The values without an axis are for grains of all orientations side by side.", "While one sign of carrier conducts, the coefficient depends on how the relaxation time changes with energy, and not on its length. The second set of values has scattering in proportion to the density of states, which in doped crystals missed measurements by more, nearly always falling short, and sometimes had the wrong sign. Among undoped semimetals it had the measured sign in CoSi, NbP, NbAs, TaAs and ScAs, but on r²SCAN's bands not in Fe₂VAl.", "Doping only moves the Fermi level in the static crystal's bands, which is crude at 10²¹ per cm³. Phonon drag and polarons are left out, and whether the crystal can be so doped or so heated isn't calculated."], "caution": "Some of these results are doubtful; see the notes after them.", "structure": {"origin_choice": 2, "cell": {"a": 4.263, "c": 14.639}, "sites": [["Th", "4a", 0, 0.75, 0.125], ["Ga", "8e", 0, 0.25, 0.2917]], "relaxed_in": "r²SCAN", "starting_structure": "a measured one from the Crystallography Open Database"}, "values": {"net_doping_per_cm3": [1e+18, 1e+19, 1e+20, 1e+21], "seebeck_coefficient_microvolt_per_K": {"300 K": [-2, -8, -63, -70], "600 K": [5, 3, -24, -93], "900 K": [7, 6, -7, -79]}, "seebeck_coefficient_with_scattering_by_density_of_states_microvolt_per_K": {"300 K": [30, 30, 23, -38], "600 K": [42, 42, 36, -24], "900 K": [41, 41, 38, 1]}, "seebeck_coefficient_by_axis_microvolt_per_K": {"a": {"300 K": [-5, -12, -69, -70], "600 K": [1, -2, -29, -94], "900 K": [4, 2, -11, -80]}, "c": {"300 K": [7, 1, -49, -68], "600 K": [17, 14, -11, -89], "900 K": [16, 15, 2, -76]}}, "conductivity_over_relaxation_time_1e18_per_ohm_m_s": {"300 K": [29, 29, 32, 120], "600 K": [57, 56, 57, 110], "900 K": [84, 84, 84, 110]}, "conductivity_over_relaxation_time_by_axis_1e18_per_ohm_m_s": {"a": {"300 K": [30, 30, 34, 130], "600 K": [60, 60, 61, 120], "900 K": [90, 90, 90, 120]}, "c": {"300 K": [26, 26, 28, 92], "600 K": [49, 49, 49, 87], "900 K": [73, 73, 72, 91]}}, "undoped_seebeck_coefficient_microvolt_per_K": {"300 K": -1, "600 K": 6, "900 K": 7}, "undoped_seebeck_coefficient_with_scattering_by_density_of_states_microvolt_per_K": {"300 K": 30, "600 K": 42, "900 K": 41}, "undoped_seebeck_coefficient_by_axis_microvolt_per_K": {"a": {"300 K": -4, "600 K": 1, "900 K": 4}, "c": {"300 K": 7, "600 K": 17, "900 K": 16}}, "undoped_conductivity_over_relaxation_time_1e18_per_ohm_m_s": {"300 K": 29, "600 K": 57, "900 K": 84}, "undoped_conductivity_over_relaxation_time_by_axis_1e18_per_ohm_m_s": {"a": {"300 K": 30, "600 K": 60, "900 K": 90}, "c": {"300 K": 26, "600 K": 49, "900 K": 73}}, "undoped_carriers_of_each_sign_per_cm3": {"300 K": 7.5e+19, "600 K": 1.9e+20, "900 K": 3.5e+20}, "fermi_level_above_the_conduction_band_bottom_eV": {"300 K": [0.1, 0.1, 0.12, 0.23], "600 K": [0.08, 0.09, 0.1, 0.21], "900 K": [0.07, 0.07, 0.09, 0.19]}, "conductivity_mass_in_electron_masses": {"300 K": [0.16, 0.16, 0.17, 0.24], "600 K": [0.22, 0.22, 0.23, 0.28], "900 K": [0.28, 0.28, 0.29, 0.33]}, "seebeck_mass_in_electron_masses": {"300 K": [1.5, 1.5, 1.8, 2.4], "600 K": [2.0, 2.0, 2.1, 2.1], "900 K": [2.0, 2.0, 2.0, 1.9]}, "highest_power_factor_over_relaxation_time_1e10_W_per_m_K2_s": {"300 K": 65, "600 K": 94, "900 K": 70}, "doping_at_that_power_factor_per_cm3": {"300 K": 6e+20, "600 K": 1e+21, "900 K": 1e+21}, "seebeck_coefficient_at_that_power_factor_microvolt_per_K": {"300 K": -92, "600 K": -93, "900 K": -79}, "with_a_coefficient_of_at_least_100_microvolt_per_K": {"highest_power_factor_over_relaxation_time_1e10_W_per_m_K2_s": {"300 K": 60}, "doping_at_that_power_factor_per_cm3": {"300 K": 4e+20}, "seebeck_coefficient_at_that_power_factor_microvolt_per_K": {"300 K": -100}}, "overlap_of_these_bands_eV": 0.17}, "ground_state": {"method": "r²SCAN", "program": "dft", "energy_above_hull_meV_per_atom": 0, "magnetic_order": "none"}, "notes_on_the_results": {"notes": ["The undoped crystal's own electrons and holes change the coefficient by 10 μV/K or more up to 10²⁰ per cm³ at 300 K, up to 10²¹ at 600 K and up to 10²¹ at 900 K, and the second set's often at heavier doping and lower temperature too. Those values, of which some even have their sign reversed, hang on the overlap, and on giving electrons and holes the same relaxation time. r²SCAN can close a real gap. HSE06 gives these bands no gap.", "The bands have an overlap of 0.17 eV, against an overlap of 0.30 eV without spin–orbit coupling. A narrow gap or an overlap can change much with the method, and these results with it. r²SCAN puts empty f bands too low and filled ones too high, so these results would be unreliable if the narrow f bands of Th lay near a band edge, which this calculation doesn't tell.", "Within 0.3 eV of their bottom, the conduction bands have minima at a point near k = (0.16, 0.16, 0) (4 valleys), at a point near k = (0.46, 0, 0.69) (8 valleys, 0.04 eV higher), at a point near k = (0.26, 0, 0.01) (4 valleys, 0.07 eV higher), at a point near k = (0.4, 0.09, 0.01) (8 valleys, 0.11 eV higher) and further off at other points. Here k is in the reciprocal axes of the conventional cell. Valleys with a barrier of under 15 meV between them count as one.", "If the real crystal has a gap, even HSE06 may leave it too narrow or closed, since the structure was relaxed without one, which can move the bonds that set it.", "The undoped values hang on the overlap, and the coefficient above all on the assumption that electrons and holes have the same relaxation time. At 300 K the two sets disagree even in its sign, so the bands alone don't settle it.", "The highest power factor is sought among the dopings of 10¹⁷ to 10²¹ per cm³ that give the coefficient the carriers' own sign, and leave the Fermi level within 0.5 eV of the overlap. At 600 and 900 K it is still rising at one of those limits. At 300, 600 and 900 K its coefficient is under 100 μV/K in size, so the carriers' own conduction of heat would leave a poor thermoelectric."]}, "run_times": {"this_property": ["r²SCAN+SOC single point with band energies, 4 runs (6 atoms, 400 k-points): from 13 s (bands at 38 k-points) to 37 s (bands at 269 k-points) on 16 vCPUs (AMD EPYC), summing to 93 s.", "BoltzTraP2, band interpolation and Boltzmann transport (6 atoms, 7 bands, 668 irreducible k-points): 22 s on 4 vCPUs (AMD EPYC).", "BoltzTraP2, band interpolation and search for valleys (6 atoms, 7 bands, 668 irreducible k-points): 19 s on 4 vCPUs (AMD EPYC).", "Together these used 28 vCPU-minutes."]}}